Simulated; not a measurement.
{"formula": "SrCaZnP2", "space_group": "Cmc2_1", "property": "point defect", "of": {"defect": "Ca vacancy"}, "method": {"name": "r²SCAN supercell at one k-point, searched from several starting structures in PBEsol, corrected for its size, and set against HSE06's band edges", "program": "VASP 6.6.1, with our DFT code for the band edges and the permittivity, and pydefect 0.10.1 for the correction"}, "notes": ["Charges from +4 to −2 were calculated, in a supercell of 50 atoms whose images lie 11.0 Å apart. There, at one mean-value k-point, away from Γ, VASP relaxed 31 defect structures with PBEsol, and then, with r²SCAN, the best at each charge that the defect held. A relaxation stops, often at its first step in the second functional, once it is predicted to gain under 4 meV more in the first or 8 meV in the second, and that gain is counted. One that runs out of steps may have up to 50 meV left. The size correction (after Kumagai and Oba) uses a static permittivity of 15.1 to 17.3 by axis.", "Only the nearest neighbours are listed, so longer bonds may be left out."], "caution": "Some of these results are doubtful; see the notes after them.", "structure": {"cell": {"a": 4.075, "b": 16.369, "c": 7.348}, "sites": [["Sr", "4a", 0, 0.0315, 0], ["Ca", "4a", 0, 0.2065, 0.33], ["Zn", "4a", 0, 0.3789, 0.1061], ["P", "4a", 0, 0.171, 0.7285], ["P", "4a", 0, 0.4235, 0.7988]], "relaxed_in": "r²SCAN", "starting_structure": "a calculated one, made by putting other elements into a structure from the Materials Project or the Crystallography Open Database and relaxing it with the learned potential PET-OMat"}, "values": {"host_band_gap_eV": 1.0, "stable_charges": [0, -1, -2], "transition_levels": [{"charges": "0/-1", "above_valence_band_eV": 0.02, "below_conduction_band_eV": 0.98, "kind": "shallow acceptor"}, {"charges": "-1/-2", "above_valence_band_eV": 0.09, "below_conduction_band_eV": 0.92, "kind": "shallow acceptor"}], "formation_energy_with_fermi_level_at_valence_band_top_eV": {"+2": 2.83, "0": 2.81, "-1": 2.83, "-2": 2.91}, "formation_energy_with_fermi_level_in_mid_gap_eV": 1.91, "growth_for_these_energies": {"favours_the_defect": "most", "chemical_potentials_from_elements_at_0_K_eV": {"Ca": -2.07}, "in_equilibrium_with": ["the phases into which the crystal would decompose, in its place", "solid Ca₂ZnP₂ (structure by analogy)", "solid Sr₂ZnP₂ from Alexandria", "solid SrP from the Materials Project", "solid SrZn₂P₂ from the Materials Project"]}, "opposite_growth": {"chemical_potentials_from_elements_at_0_K_eV": {"Ca": -1.22}, "in_equilibrium_with": ["the phases into which the crystal would decompose, in its place", "solid Ca₂ZnP₂ (structure by analogy)", "solid Sr₂ZnP₂ from Alexandria", "solid Sr₄Zn₅₁ from the Materials Project", "solid SrCa₂P₂ from Alexandria"], "adds_to_formation_energy_eV": 0.85}}, "ground_state": {"method": "r²SCAN", "program": "our DFT code", "energy_above_hull_meV_per_atom": 62, "magnetic_order": "none"}, "notes_on_the_results": {"notes": ["Aligned by the mean electrostatic potential, HSE06's valence-band top lies 0.29 eV below r²SCAN's, and its conduction-band bottom 0.11 eV above r²SCAN's, whose gap is 0.60 eV with the supercell's settings. Unless it is said below, a deep level stays put while those edges move, so its depth changes by that edge's shift.", "The level (0/−1) is shallow: no deeper state of its hole was found by a search that began in PBEsol, and a hydrogen-like model with a calculated band mass of 0.39 free-electron masses binds it by roughly 0.021 eV. The level (−1/−2) is shallow: no deeper state of its hole was found by a search that began in PBEsol, and a hydrogen-like model with a calculated band mass of 0.39 free-electron masses binds it by roughly 0.086 eV. No positive state was found to be stable in the gap (though +2 misses by only 0.03 eV).", "At a charge of −2, its 5 nearest P (at first 2.95 to 2.98 Å away) move by up to 0.2 Å outwards, and its 3 nearest Zn (at first 3.20 to 3.27 Å away) move about 0.2 Å inwards.", "At a charge of +2 it or the atoms near it can rearrange, but the best such structure that was found misses being stable by 0.03 eV where it comes nearest: one P atom nearby moves 2.1 Å towards the site, and then has 2 P at 2.26 Å.", "These energies put the crystal 29 meV per atom above its competing phases of other formulas, which is within the functional's error, so it is taken as level with them, which narrows the chemical potentials' range or fixes them.", "At a charge of +4, +2 and 0 at least one starting structure didn't settle, or rearranged the whole cell, and is left out. At a charge of 0 or above, the vacancy's holes can bond the anions around it in many ways. So further starting structures brought those anions together, or moved one towards the empty site. The most promising new structures, if any, were also relaxed in r²SCAN, and count where it finds them clearly lower. A still lower one isn't ruled out.", "With the Fermi level at the valence-band top, the formation energy is 3.76 eV at a charge of +4, 3.12 eV at +3 and 2.92 eV at +1. By these runs those charges are never stable, and in a larger cell the defect may not keep them.", "The remaining notes are on the crystal's structure and ground state.", "The crystal lies 62 meV per atom above another structure of this formula, one from OQMD in space group Cmc2_1 too but with its atoms arranged differently.", "At its size, the gap in r²SCAN is typically 20 to 40% too narrow, by our tests, and can be under half the real one."], "on_the_method": {"known_error": "This sort of defect wasn't checked systematically, but donors' levels deeper than 0.1 eV were 0.4 eV from measured ones on average, and anion vacancies' 0.6 eV; formation energies were 0.5 eV off for Schottky and Frenkel pairs, nearly all in halides, and a like calculation of neutral oxygen vacancies was 0.8 eV off."}}, "run_times": {"this_property": ["Our DFT code, r²SCAN single point (10 atoms, 48 k-points): 10 s on 4 vCPUs (AMD EPYC).", "Our DFT code, HSE06 single point with band energies (10 atoms, 80 k-points, bands at 2 k-points): 1.7 min on 16 vCPUs (AMD EPYC).", "Our DFT code, r²SCAN single point with band energies (10 atoms, 80 k-points, bands at 4 k-points): 14 s on 4 vCPUs (AMD EPYC).", "Our DFT code, r²SCAN DFPT Γ-point phonons, permittivity and Born charges with their ground state (10 atoms, 120 k-points, 630-point k-mesh for the density and further k-points of its own for the field's response): 1.8 min on 16 vCPUs (AMD EPYC).", "pydefect, finite-size charge corrections, 28 runs: 2 to 4 s each on 4 vCPUs, summing to 68 s.", "Its runs, timed or not, include those on the perfect crystal, and any on an element, but not those behind its hull of competing phases."]}}